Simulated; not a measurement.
{"formula": "MnSO4", "space_group": "Cmcm", "property": "band gap", "method": {"name": "HSE06, without phonons or spin–orbit coupling", "program": "dft", "known_error": "We have no test on such salts of divalent manganese, and in our tests on ten ionic halides without moments, to which it gave 4 to 6 eV, HSE06 was 1.1 to 2.6 eV narrower than the measured band gap."}, "notes": ["Excitations within a partly filled d shell can absorb light far below this gap.", "Coordinates of k are in the reciprocal axes of the conventional cell.", "The remaining notes are on the crystal's structure and ground state.", "r²SCAN+U can choose the wrong magnetic order, or give one to a crystal that really has none."], "caution": "The crystal's structure or ground state is in some doubt; see the notes after the results.", "values": {"band_gap_eV": 5.97, "gap_type": "indirect", "valence_top_at": "zone-boundary point k = (0.5, 0.5, 0.5)", "conduction_bottom_at": "Γ", "least_direct_gap_eV": 6.15, "least_direct_gap_at": "zone-boundary point k = (0, 1, 0.5)", "sizes_of_the_largest_moments_within_atomic_spheres_μB": {"Mn": 4.25}}, "measured": ["Measured: ordered moment 4.8 μB (for Mn, at 4.2 K, by neutron diffraction, on a polycrystal).", "Measured: ordered moment 4.8 μB (orthorhombic, for Mn, 4.2 K).", "Measured: ordered moment 4.8 μB (for Mn, 4.2 K, neutron powder diffraction)."], "structure": {"cell": {"a": 5.287, "b": 8.078, "c": 6.827}, "sites": [["Mn", "4a", 0, 0, 0], ["S", "4c", 0, 0.3535, 0.25], ["O", "8f", 0, 0.2543, 0.0711], ["O", "8g", 0.2301, 0.4621, 0.25]], "relaxed_in": "r²SCAN+U (U = 1.7 eV on Mn)", "starting_structure": "a measured one from the Crystallography Open Database"}, "ground_state": {"method": "r²SCAN+U", "program": "dft", "energy_above_hull_meV_per_atom": 0, "band_gap_eV": 4.85, "magnetic_order": "antiferromagnetic"}, "notes_on_the_results": {"notes": ["The remaining notes are on the crystal's structure and ground state.", "In rougher runs, whose k-points may differ, another magnetic order has nearly the lowest one's energy, and a gap in r²SCAN+U that is about 0.6 eV narrower."]}, "run_times": {"this_property": ["HSE06 single point with band energies (12 atoms, 48 k-points, bands at 4 k-points, spin-polarised): 65 s on 16 vCPUs (AMD EPYC)."]}}